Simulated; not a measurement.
{"formula": "HfTeSe4", "space_group": "C2/m", "property": "one free layer's structure and bands, and the energy to peel it off the crystal", "method": {"name": "r²SCAN+rVV10, with HSE06 for the gap that is marked so", "program": "dft", "known_error": "In our tests its exfoliation energies lay within the wide scatter of measurements for three crystals and 35% under the one measurement for a fourth, the gaps of 11 monolayers were on average a fifth narrower than tunnelling spectra give on a substrate (which itself narrows them), and the ionisation energies of three dichalcogenides were within 0.15 eV of the usual values on a substrate, so that with the narrow gaps their affinities came out 0.4 to 0.6 eV too large, while wide-gap BN's ionisation energy was 1.5 eV too small. Those tests were all without HSE06."}, "notes": ["X lies along the layer's a, and Y along its b.", "The layer's other figures leave out spin–orbit coupling.", "The shortest contact between the crystal's layers is Se–Se.", "The layer was relaxed with about 14 Å of vacuum between its images, keeping its symmetry, and wasn't tested for distortions or unstable vibrations. Its cell is converged to about 0.3% by its stress, with any steps made between relaxations in fixed cells.", "The space group and the ground state are the bulk crystal's, as are the sizes of the errors in the later notes, though their warnings about the method hold for the layer too.", "The remaining notes are on the crystal's structure and ground state.", "Without spin–orbit coupling, a narrow gap in r²SCAN+rVV10 of a compound of Sb, Te, Hg or Tl can be too wide as well as too narrow.", "With spin–orbit coupling a gap in r²SCAN+rVV10 is usually too narrow, so it needn't be nearer the real one than the gap without."], "caution": "Some of these results are doubtful; see the notes after them.", "values": {"exfoliation_energy_meV_per_Å2": 17.9, "exfoliation_energy_meV_per_atom": 78, "layer_band_gap_eV": 1.23, "layer_gap_is_direct": true, "layer_valence_top_at": "Y", "layer_conduction_bottom_at": "Y", "layer_band_gap_hse06_eV": 1.5, "layer_band_gap_with_spin_orbit_eV": 1.09, "layer_ionisation_energy_eV": 5.8, "layer_electron_affinity_eV": 4.57, "layer_magnetic_order": "none", "layer_thickness_between_outermost_nuclei_Å": 3.19, "layer_strain_when_freed_percent": 0.0, "layer_spacing_in_the_crystal_Å": 6.16, "shortest_contact_between_layers_Å": 3.65}, "structure": {"free_layer": {"layer_group_in_its_standard_setting": "p2/m11", "cell": {"a": 3.832, "b": 6.795, "gamma": 90.0}, "columns": ["element", "x", "y", "height_Å"], "atoms": [["Hf", 0.0, 0.0, 0.0], ["Te", 0.5, 0.5, 0.0], ["Se", 0.0, 0.3175, -1.594], ["Se", 0.5, 0.8402, -1.541], ["Se", 0.5, 0.1598, 1.541], ["Se", 0.0, 0.6825, 1.594]], "relaxed_in": "r²SCAN+rVV10"}, "bulk_crystal": {"cell": {"a": 14.006, "b": 3.832, "c": 6.795, "beta": 118.46}, "sites": [["Hf", "2a", 0, 0, 0], ["Te", "2d", 0, 0.5, 0.5], ["Se", "4i", 0.1301, 0, 0.8101], ["Se", "4i", 0.375, 0, 0.7173]], "relaxed_in": "r²SCAN+rVV10", "starting_structure": "a calculated one from the Alexandria database"}}, "ground_state": {"method": "r²SCAN+rVV10", "program": "dft", "energy_above_hull_meV_per_atom": 31, "magnetic_order": "none"}, "notes_on_the_results": {"notes": ["Where the edges lie is less sure than the gap, since other valleys may come close.", "In HSE06, by the DFT code, at the same positions and without spin–orbit coupling, the layer's gap is 1.50 eV, direct or nearly so. The crystal's gap in HSE06 is 1.02 eV.", "In the DFT code's r²SCAN+rVV10, the layer's gap is 1.09 eV with spin–orbit coupling and 1.24 eV without."]}, "run_times": {"this_property": ["r²SCAN+rVV10 single point, 11 runs (6 atoms): from 11 s (16 k-points, cell with vacuum) to 26 s (240 k-points) on 4 vCPUs (AMD EPYC), summing to 3.6 min.", "r²SCAN+rVV10 single point (6 atoms, 240 k-points): 8 s on 16 vCPUs (AMD EPYC).", "r²SCAN+rVV10 relaxation in a fixed cell, 3 runs (6 atoms, 40 k-points, cell with vacuum, 4 steps): 7 to 10 s each on 16 vCPUs (AMD EPYC), summing to 25 s.", "r²SCAN+rVV10 single point with band energies, 2 runs (6 atoms, 24 k-points, bands at 51 k-points, cell with vacuum): 8 to 10 s each on 16 vCPUs (AMD EPYC).", "r²SCAN+rVV10 single point with band energies, 2 runs (6 atoms, 24 k-points, bands at 12 k-points, cell with vacuum): 16 to 17 s each on 4 vCPUs (AMD EPYC).", "HSE06 single point with band energies (6 atoms, 32 k-points, bands at 2 k-points, cell with vacuum): 26 s on 32 vCPUs (AMD EPYC).", "HSE06 single point with band energies (6 atoms, 108 k-points, bands at 3 k-points): 30 s on 16 vCPUs (AMD EPYC).", "r²SCAN+rVV10+SOC single point with band energies, 2 runs (6 atoms, 16 k-points, cell with vacuum): 17 s (bands at 11 k-points) and 17 s (with a search for the band edges over many further k-points) on 16 vCPUs (AMD EPYC).", "Together these used 61 vCPU-minutes."]}}